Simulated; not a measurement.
{"formula": "WOCl4", "space_group": "I4", "property": "Raman spectrum", "method": {"name": "harmonic modes at Γ, from force constants by displacements in r²SCAN+rVV10, and Born charges and Raman tensors by perturbation theory in r²SCAN, with Placzek's formula for a powder's areas at 532 nm and 300 K, off resonance", "program": "The DFT code, with our own scripts for the modes, their symmetries and their areas", "known_error": "In our tests on 40 insulators, half of 110 measured Raman lines were met within 1.4%, and nine in ten within 7%; the line of largest area was the one that is measured strongest in 8 of 10 crystals (whose spectra we took from memory), and no efficiency was set against a measured one."}, "notes": ["Strongest means of largest area. Widths aren't calculated, and a narrow line may stand taller.", "Only a few kinds of bond are examined in naming a mode's motion, so it may also stretch others.", "Stability away from Γ wasn't calculated.", "The values leave out spin–orbit coupling.", "The remaining notes are on the crystal's structure and ground state.", "The gap of a halide in r²SCAN+rVV10 is typically 25 to 35% too narrow, by our tests."], "caution": "Some of these results are doubtful; see the notes after them.", "structure": {"cell": {"a": 8.429, "c": 3.901}, "sites": [["W", "2a", 0, 0, 0], ["O", "2a", 0, 0, 0.4438], ["Cl", "8c", 0.0705, 0.7396, 0.9256]], "relaxed_in": "r²SCAN+rVV10", "starting_structure": "a measured one from the Crystallography Open Database"}, "values": {"lines_allowed_by_symmetry": 11, "strongest_line_cm-1": 820, "strongest_line_percent_of_area": 26, "strongest_line_efficiency_1e-9_per_cm_per_sr": 1400, "total_efficiency_1e-9_per_cm_per_sr": 5200, "lines": [{"frequency_cm-1": 85, "symmetry": "A", "area_percent_of_strongest": 6, "kinetic_energy_and_motion": "Cl 100%"}, {"frequency_cm-1": 113, "symmetry": "B", "area_percent_of_strongest": 7, "kinetic_energy_and_motion": "Cl 100%"}, {"frequency_cm-1": 131, "symmetry": "E", "area_percent_of_strongest": 49, "kinetic_energy_and_motion": "Cl 92%"}, {"frequency_cm-1": 145, "symmetry": "E", "area_percent_of_strongest": 10, "kinetic_energy_and_motion": "Cl 85%"}, {"frequency_cm-1": 165, "symmetry": "A", "area_percent_of_strongest": 37, "kinetic_energy_and_motion": "Cl 60%, W 39%"}, {"frequency_cm-1": 220, "symmetry": "B", "area_percent_of_strongest": 58, "kinetic_energy_and_motion": "Cl 100%"}, {"frequency_cm-1": 327, "symmetry": "B", "area_percent_of_strongest": 19, "kinetic_energy_and_motion": "Cl 100%; stretches W–Cl"}, {"frequency_cm-1": 334, "symmetry": "E", "area_percent_of_strongest": 7, "kinetic_energy_and_motion": "O 61%, W 23%, Cl 16%; turns WO groups"}, {"frequency_cm-1": 364, "symmetry": "E", "area_percent_of_strongest": "<1", "kinetic_energy_and_motion": "Cl 65%, O 30%; stretches W–Cl"}, {"frequency_cm-1": 398, "symmetry": "A", "area_percent_of_strongest": 86, "kinetic_energy_and_motion": "Cl 99%; stretches W–Cl"}, {"frequency_cm-1": 820, "symmetry": "A", "area_percent_of_strongest": 100, "kinetic_energy_and_motion": "O 94%; stretches W–O"}], "optical_modes_by_where_symmetry_allows_them": {"Raman": "3B", "Raman and infrared": "4A + 4E"}, "mean_electronic_permittivity": 4.14}, "ground_state": {"method": "r²SCAN+rVV10", "program": "dft", "energy_above_hull_meV_per_atom": 0, "magnetic_order": "none"}, "notes_on_the_results": {"notes": ["The line at 398 cm⁻¹ is 86% as strong as the strongest, so a small error could make them change places.", "In the vibration at 820 cm⁻¹, with the largest move of an atom taken as 0.1 Å, the first-order changes of length include +0.11 Å for W–O (1.73 Å long).", "With a least direct gap of only 2.25 eV in r²SCAN+rVV10, the Raman strengths are rough, and in our test a gap of 1.2 eV gave ZnO the wrong strongest line. They grow fast as a gap narrows, so any error in the gap shows in them, and a laser of 2.33 eV that is near the real gap, or above it, gives other strengths, by resonance.", "Polar modes are given at their transverse frequencies, with only the Raman area that is scattered within about 15 cm⁻¹ of those. Their longitudinal and oblique waves scatter at other frequencies, up to 919 cm⁻¹, and are left out of the lines, the total and the shares.", "The remaining notes are on the crystal's structure and ground state.", "Learned potentials relaxed some other structures of this formula and put them higher, and DFT didn't calculate them, so one may still be lower."]}, "run_times": {"this_property": ["r²SCAN+rVV10 finite-difference Γ-point phonons with their ground state (6 atoms, 160 k-points): 23 s on 16 vCPUs (AMD EPYC).", "r²SCAN DFPT permittivity and Born charges with their ground state (6 atoms, 160 k-points, further k-points of its own for the field's response): 6 s on 16 vCPUs (AMD EPYC).", "r²SCAN DFPT Raman tensors and χ⁽²⁾ with their ground state (6 atoms, 81 k-points, 192-point k-mesh for the density and further k-points of its own for the field's response): 29 s on 16 vCPUs (AMD EPYC).", "Together these used 15 vCPU-minutes."]}}